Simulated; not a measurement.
{"property": "binding of a point defect to a dislocation", "host": "GaN", "host_structure": "wurtzite", "dislocation": "threading screw (c-type) dislocation", "burgers_vector": "[0001], 5.18 Å long", "line": "[0001]", "form": "a bonding that the learned potential proposed", "defect": "interstitial Li", "series": ["Interstitials at the threading screw (c-type) dislocation in GaN, by defect", "Interstitial Li at the dislocations of GaN, by dislocation"], "definition": "The defect's energy in the perfect crystal less that at its best place found at the core, each over the same cell without it, so that a positive value means attraction. The defect is defined by the atoms added and removed, and may take any shape. The main value has the Fermi level at the middle of each method's own gap, and on each side the charge that HSE06 makes stable there, among those found. The cores' own bands keep their filling.", "cell": "A periodic cell of 672 atoms, 10.4 Å long along the line, has two straight dislocations of opposite sign. Each lies 18 Å from the nearest other, and the cell was strained to cancel its mean stress, except along the line. One dislocation takes the defect.", "method": "Plane-wave PAW DFT in our DFT code, at 0 K, with no vibrations or spin–orbit coupling. Every run has a cutoff of 330 eV (the middle of its fade, and below the program's default for many elements) and Gaussian smearing of 0.01 eV. r²SCAN relaxed the structures, at its own lattice. The values in HSE06 and a dielectric-dependent r²SCAN hybrid (18.4% exact exchange, which is 1/ε∞ in r²SCAN) are single points on those. Each supercell's energy follows our DFT code's search for lower electronic states, magnetic ones included. The reference is a perfect supercell of 672 atoms with the same length along the line. Forces are under 0.02 eV/Å, at the k-point (¼, ¼, ¼). Charged cells have Kumagai and Oba's correction, with r²SCAN's static permittivity (a mean of 9.9), and the two cells are aligned by the potential at the atoms farthest from the cores. A charge counts only where our own test finds its carriers bound to the defect, and not spread through the cell or along a core. A carrier that only a hybrid's own relaxation would trap is missed.", "search": "At the core the learned potential PET-MAD made 96 relaxations, from unlike hollows and other places and from random leaps. At each charge of the main search another learned potential relaxed 76 starts. In 192 more in all, the interstitial had changed places with a near atom. DFT relaxed 28 structures: the lowest of those, and at other charges its own lowest and some with a bond opened. The perfect crystal was searched likewise, with 2 in DFT.", "known_errors": "This kind of calculation missed its small check against measurements. In Si, r²SCAN binds neutral O 44% and neutral B 90% more strongly than measured, and neutral Au 53% more weakly, though measurements average over sites. A weaker check of sites, mostly against images of nitride alloys, passed with 9 of 10: in eight cases in GaN, AlN and diamond (four from one experiment) r²SCAN puts the solute on the observed side of the core, as its size alone would, and in GaN it picks the dislocation that gathers more Al, but not the one that gathers more Mg. Binding energies in other hosts, and the charge levels, are unchecked. In 15 repeats, a cell with 1.8 times the atoms changed r²SCAN's binding by 0.025 eV (3%) on average, and by up to 0.08 eV (20%) for a charged dopant in GaAs. In 5, a longer line changed it by 0.016 eV (1%) on average. In 29 random cases, two searches from different seeds, one twice as wide and neither with exchanges of atoms, gave main values within 0.05 eV in 25. For a vacancy and an interstitial in SiC they differed by 0.6 and 0.7 eV (19 and 66%). In 6 cases the energy at some charge differed by over 0.1 eV, so the other charges and the levels are less sure. On 67 bindings in 14 semiconductors, r²SCAN in VASP differed by 0.024 eV (2%) on average, and at most by 0.18 eV (43%), for Cu in InP. That leaves out five in which VASP ended in another spin state, and those in which it gave no value. In 58 tests of r²SCAN, PBEsol and RPBE on small cells, these settings gave forces within 0.5% of those at 600 eV with the default cores.", "charge": {"at_the_core": 1, "in_the_perfect_crystal": 1}, "binding_energy_eV": {"r²SCAN": 1.01, "HSE06": 1.02, "dielectric-dependent r²SCAN hybrid": 1.13}, "agreement": "All find attraction. They span 0.12 eV, or 11% of their mean size.", "by_charge": {"+3": {"r²SCAN at the core": "leaves holes in a band", "r²SCAN in the perfect crystal": "not calculated"}, "+1": {"r²SCAN at the core": "3 N at 1.84–2.18 Å, 0.0 μB", "r²SCAN in the perfect crystal": "3 N + 6 Ga at 1.95–2.40 Å, 0.0 μB", "binding_eV": {"r²SCAN": 1.01, "HSE06": 1.02}}, "0": {"r²SCAN at the core": "3 N at 1.86–2.19 Å, 1.0 μB", "r²SCAN in the perfect crystal": "leaves electrons in a band"}, "−1": {"r²SCAN at the core": "3 N at 1.87–2.24 Å, 0.0 μB", "r²SCAN in the perfect crystal": "not calculated"}, "−2": {"r²SCAN at the core": "3 N at 1.88–2.33 Å, 1.0 μB, but not stable while the clean core is neutral, so the core itself may hold these carriers", "r²SCAN in the perfect crystal": "not calculated"}, "−3": {"r²SCAN at the core": "4 N + 2 Ga at 2.04–2.51 Å, 0.0 μB, but not stable while the clean core is neutral, so the core itself may hold these carriers", "r²SCAN in the perfect crystal": "not calculated"}}, "charge_levels": {"about": "Transitions between the charges that count, in eV above the perfect crystal's valence edge, so with no shallow, hydrogen-like ones. HSE06 has only the charges that r²SCAN makes stable in or near its gap, at the core or in the crystal. The core's are given only within the window in which the clean core stays neutral, as judged by the clean array's bands and by opening a bond to trap two carriers, with like trials of one.", "r²SCAN": {"crystal's_gap": 2.37, "in_the_perfect_crystal": "none found", "window": [1.02, 2.25], "at_the_core": {"+1/−1": 1.67}, "binding_eV_with_the_Fermi_level_at_the_window's_ends": [1.01, 2.16]}, "HSE06": {"crystal's_gap": 3.21, "in_the_perfect_crystal": "none found", "window": [1.36, 3.07], "at_the_core": {"+1/−1": 2.22}, "binding_eV_with_the_Fermi_level_at_the_window's_ends": [1.02, 2.72]}}, "by_place": {"about": "r²SCAN's binding at each unlike place that it relaxed, with the charge +1 there and in the perfect crystal.", "columns": ["x from the core's middle (Å)", "y", "the clean site's volume (% over the crystal's)", "nearest atoms", "binding (eV)"], "rows": [[0.6, 0.6, 1.9, "3 N at 1.84–2.18 Å", 1.01], [1.5, -0.7, 0.6, "3 N at 1.80–2.04 Å", 0.78], [2.6, 0.8, 0.4, "3 N at 1.85–2.14 Å", 0.54], [2.8, 1.4, 0.8, "3 N at 1.79–2.06 Å", 0.46], [1.5, 3.7, -0.4, "4 N + 1 Ga at 1.76–2.19 Å", 0.36]]}, "structures_in_r²SCAN": {"about": "Of the main states. Atoms are given in Å from the guest, with z along the line, and at the core y normal to {1-100}. The crystal's nearest neighbours are 1.95 Å apart. An interstitial's clean site is the six nearest atoms of the clean cell. A Löwdin charge depends on its basis, and suits only a comparison of the two places.", "clean_core": {"period_ang": 5.18, "in_5.18_ang_of_line": {"rings_of_3_4_5_or_7_atoms": {"4": 2, "7": 12}, "atoms_without_their_four_usual_neighbours": {"Ga bonded to 1 Ga and 3 N": 2, "N bonded to 3 Ga and 1 N": 2}}, "shortest_and_longest_bonds_ang": {"Ga–N": [1.88, 2.18], "Ga–Ga": [2.25, 2.25], "N–N": [1.48, 1.48]}, "least_and_greatest_bond_angle_deg": [73, 135]}, "at_the_core": {"ang_from_the_core's_middle": 0.8, "clean_site's_Voronoi_volume_percent_over_the_crystal's": 1.9, "electron's_potential_energy_at_the_clean_site_over_the_far_atoms'_eV": -0.22, "nearest_atoms": "3 N at 1.84–2.18 Å", "host_atoms_that_moved_over_0.3_bonds": 1, "Lowdin_charge_e": 0.81, "moment_added_to_the_cell_muB": 0.0, "charge_correction_eV": 0.05, "atoms": ["Li 0.00 0.00 0.00", "N 1.21 -0.64 -1.22", "N -0.49 -1.03 1.49", "N -1.81 -0.40 1.15", "Ga -2.11 -0.31 -0.87", "Ga -0.40 -1.59 -1.76", "N -0.44 2.42 0.15", "Ga 1.35 2.04 0.45", "Ga 1.42 -0.17 2.21", "Ga -1.97 1.52 1.37", "Ga -0.34 2.38 -1.83", "N 1.23 1.73 2.29", "N -2.05 1.47 -1.90", "Ga -0.31 -2.99 0.98", "Ga 2.84 -1.32 -0.68", "N 2.83 -1.12 1.32", "Ga 1.33 -0.31 -3.08"]}, "in_the_perfect_crystal": {"nearest_atoms": "3 N + 6 Ga at 1.95–2.40 Å", "host_atoms_that_moved_over_0.3_bonds": 0, "Lowdin_charge_e": 0.83, "moment_added_to_the_cell_muB": 0.0, "charge_correction_eV": 0.06, "atoms": ["Li 0.00 0.00 0.00", "N 1.56 0.90 0.73", "N -1.56 0.90 0.73", "N 0.00 -1.80 0.73", "Ga 1.68 0.97 -1.28", "Ga -1.68 0.97 -1.28", "Ga 0.00 -1.94 -1.28", "Ga 0.00 1.92 1.44", "Ga 1.66 -0.96 1.44", "Ga -1.66 -0.96 1.44", "N 1.58 -0.91 -1.83", "N 0.00 1.82 -1.83", "N -1.58 -0.91 -1.83"]}}, "run_times": ["r²SCAN relaxation of the host alone in the dipole's cell, with a search for lower electronic states, in our DFT code (672 atoms): 733 s on 32 vCPUs (AMD EPYC).", "a search of a defect's sites and shapes, with the learned potential PET-MAD, 2 runs (672 atoms): 208 to 390 s each on 16 vCPUs (AMD EPYC).", "r²SCAN relaxation of the defect in the dipole's cell, with a search for lower electronic states, in our DFT code, 12 runs (673 atoms): 990 to 4,519 s each on 32 vCPUs (AMD EPYC, Intel Xeon).", "relaxations with a learned potential, and not DFT, 14 runs (673 atoms): 6 to 42 s each on one shared H100.", "r²SCAN relaxation of the defect in the dipole's cell, with a search for lower electronic states, in our DFT code, 16 runs (673 atoms): 43 to 567 s each on one H100.", "r²SCAN relaxation of the host after the guest has left, in the dipole's cell, with a search for lower electronic states, in our DFT code, 9 runs (672 atoms): 43 to 69 s each on one H100.", "HSE06 single point of the defect in the dipole's cell, with a search for lower electronic states, in our DFT code, 3 runs (673 atoms): 85 to 88 s each on one H100.", "HSE06 single point of the host alone in the dipole's cell, with a search for lower electronic states, in our DFT code (672 atoms): 83 s on one H200.", "r²SCAN relaxation of carriers that the clean core traps, in the dipole's cell, with a search for lower electronic states, in our DFT code, 8 runs (672 atoms): 875 to 9,835 s each on 32 vCPUs (AMD EPYC, AMD EPYC 9755, Intel Xeon).", "HSE06 single point of carriers that the clean core traps, in the dipole's cell, with a search for lower electronic states, in our DFT code (672 atoms): 83 s on one H200.", "HSE06 single point of carriers that the clean core traps, in the dipole's cell, with a search for lower electronic states, in our DFT code, which lacked memory, which ended unfinished, 2 runs: 1,740 to 2,451 s each on 60 vCPUs (AMD EPYC).", "HSE06 single point of carriers that the clean core traps, in the dipole's cell, with a search for lower electronic states, in our DFT code, 2 runs (672 atoms): 4,085 to 4,305 s each on 32 vCPUs (Intel Xeon).", "dielectric-dependent r²SCAN hybrid single point of the defect in the dipole's cell, with a search for lower electronic states, in our DFT code (673 atoms): 110 s on one H100.", "dielectric-dependent r²SCAN hybrid single point of the host alone in the dipole's cell, with a search for lower electronic states, in our DFT code (672 atoms): 111 s on one H100.", "r²SCAN relaxation of the host alone in the perfect supercell, with a search for lower electronic states, in our DFT code (672 atoms): 531 s on 32 vCPUs (AMD EPYC).", "r²SCAN relaxation of the defect in the perfect supercell, with a search for lower electronic states, in our DFT code, 2 runs (673 atoms): 898 to 1,296 s each on 32 vCPUs (AMD EPYC).", "HSE06 single point of the defect in the perfect supercell, with a search for lower electronic states, in our DFT code (673 atoms): 83 s on one H100.", "HSE06 single point of the host alone in the perfect supercell, with a search for lower electronic states, in our DFT code (672 atoms): 81 s on one H100.", "dielectric-dependent r²SCAN hybrid single point of the defect in the perfect supercell, with a search for lower electronic states, in our DFT code (673 atoms): 112 s on one H100.", "dielectric-dependent r²SCAN hybrid single point of the host alone in the perfect supercell, with a search for lower electronic states, in our DFT code (672 atoms): 99 s on one H200."]}